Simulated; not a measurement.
{"formula": "Hf3Ge", "space_group": "P4_2/n", "property": "vacancy", "of": {"defect": "Ge vacancy", "charge": 0}, "method": {"name": "r²SCAN supercell, relaxed in a fixed cell", "program": "dft", "known_error": "In 25 pure metals the vacancy's energy was 0.3 eV from the measured one on average and up to 1.1 eV off; no alloy or metallic compound was checked, and of magnetic compounds only two oxides, whose O vacancies were 0.3 and 0.9 eV too high."}, "notes": ["It is in a supercell of 64 atoms that repeats every 10.8 Å.", "Its cell was run without spin, so no moment was looked for.", "In the compound the chemical potential of Ge is at most its element's, and wherever it is lower, the vacancy costs less by as much.", "The values leave out spin–orbit coupling."], "values": {"formation_energy_with_its_atom_put_in_its_element_eV": 4.1, "the_same_with_no_atom_moved_eV": 4.22, "element_as": "Ge (space group Fd-3m)", "change_of_net_moment_muB": null}, "structure": {"origin_choice": 2, "cell": {"a": 10.936, "c": 5.417}, "sites": [["Hf", "8g", 0.034, 0.5686, 0.2446], ["Hf", "8g", 0.1096, 0.2224, 0.0284], ["Hf", "8g", 0.1428, 0.6677, 0.7242], ["Ge", "8g", 0.0463, 0.2087, 0.5359]], "relaxed_in": "r²SCAN", "starting_structure": "a calculated one from the Materials Project"}, "ground_state": {"method": "r²SCAN", "program": "dft", "energy_above_hull_meV_per_atom": 19, "magnetic_order": "none"}, "notes_on_the_results": {"notes": ["Relaxing moves the nearest atoms: 9 Hf by between 0.09 Å inwards and 0.08 Å outwards.", "A learned potential (PET-OMat) gave DFT its first guess, and found no other low minimum by pushing the atoms around this vacancy."]}, "run_times": {"this_property": ["The learned potential PET-OMat, relaxations of a supercell with a vacancy (63 atoms, 1 defect position): 27 s on 16 vCPUs (AMD EPYC).", "r²SCAN relaxation in a fixed cell, 2 runs (3×3×3 k-mesh): 4.0 min (64 atoms, 4 steps) and 5.5 min (63 atoms, 5 steps) on 16 vCPUs (AMD EPYC).", "r²SCAN single point, 2 runs (32 atoms): 69 s (54 k-points) and 3.6 min (216 k-points) on 4 vCPUs (Intel Xeon).", "r²SCAN single point, 2 runs (63 atoms): 3.0 min (3×3×3 k-mesh) and 9.4 min (108 k-points) on 16 vCPUs (AMD EPYC).", "Together these used 6.3 vCPU-hours.", "Its runs, timed or not, include those on the perfect crystal, but not any shared ones behind its element's energy."]}}